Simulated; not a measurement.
{"step": "AlHCl2* → AlCl2* + H*", "face": "W(110)", "about": "Part of a network of reactions for the thermal atomic layer deposition of W on itself. The slab was cut from the crystal at rev-vdW-DF2's lattice (a = 3.172 Å), and is 6.7 Å thick, with its lowest 50% of atoms held. In rev-vdW-DF2's tests of this slab with Cl, CO and an adatom, a finer k-mesh than the energies' moved an energy of adsorption by up to 0.04 eV (2.1%), a wider cell (where the site was the same) by 0.010 eV (0.5%), and more held layers by 0.02 eV (0.8%), where the percentages are of those energies' mean size.", "method": "Plane-wave PAW DFT in our DFT code. rev-vdW-DF2 made the structures and vibrations, from starts that learned potentials proposed, and r²SCAN+rVV10, optB88-vdW and RPBE are single points on those structures. optB88-vdW is close kin to rev-vdW-DF2, so their agreement shows little, and RPBE has no dispersion, so it binds large fragments too weakly. A star marks what is adsorbed. Each fragment is alone in its cell on a clean face, where a film that grows is crowded and rough. Energies are electronic, with no zero-point energy unless they say so. The slab is W64, with its lowest 32 atoms held, in a cell of 1.14 nm² by 25 Å, with a dipole correction. Its k-mesh is 3×3 for structures and 3×3 for energies, which are extrapolated from a Gaussian smearing of 0.2 eV. Each energy had a search for lower electronic states. rev-vdW-DF2's also tested for a magnet, and the other methods have spin only where it found one. Wavenumbers are with the slab held still, so by the reduced mass the stretch of a bond to one of its atoms is too low, by up to about half where that atom is much the lighter. Reactants and products are each at their lowest found, and apart, from runs that aren't among those timed here. Free molecules and solids were relaxed in rev-vdW-DF2 too, in cells and meshes of their own, and each method has one cutoff for them and the slab. Atoms count as bonded within 1.22 times the sum of their covalent radii plus 0.1 Å, and hollows of different stacking aren't told apart.", "search": "The learned potential PET-MAD began 18 scans and 40 guesses with the bonds half made, and refined the lowest, which it also tried at 24 other places. Another learned potential climbed from 32 copies of the lowest tops. DFT tried 4 of the lowest paths, and a lower one may exist. Moves between sites and conformers are taken to be faster than the step. One calculator jumped between all these structures, which is the likely cause of any warning on its trajectory's energy.", "known_errors": ["Against 15 barriers of small molecules on Ru, Rh, Ir and NiAl, derived from measurements (three are those of functionals that match molecular beams, one of them RPBE), the mean absolute error was 0.41 eV (46% of the mean size) in rev-vdW-DF2, 0.50 (55%) in r²SCAN+rVV10, 0.35 (39%) in optB88-vdW and 0.16 (18%) in RPBE. On average rev-vdW-DF2 put the 7 from the gas 0.56 eV (77%) too low, the 5 splittings on the surface 0.29 eV (31%) too low and the 3 recombinations 0.28 eV (22%) too high. In rev-vdW-DF2, 29 differences between them of over 0.2 eV (0.87 on average) were 58% off, and 86% had the right sign. So rev-vdW-DF2 missed our pass mark (0.2 eV and 25%, with differences under 50% off and 85% right in sign). RPBE met it. Trends between faces are barely tested. No measured case had a halogen, a precursor or a large ligand, or was on Mo or a silicide.", "In all 26 whole reactions that were checked against tabulated enthalpies (of metal halides, carbonyls and RuO₄), all four methods put the way from the gaseous precursor to the film too far uphill, by a mean 1.6 to 1.9 eV a molecule (47% to 57% of the mean size). Their spread doesn't show this error, and how it's shared among the steps is unknown.", "A random 162 steps were searched again on PET-MAD alone, about three times as hard and from another seed. In rev-vdW-DF2 its top was over 0.1 eV lower (about 14% of a typical barrier) in 24, and that much higher in 11. Only 10 of the lower ones were converged saddles that lead to the products, and those were at most 0.5 eV lower.", "As a test of the program alone, VASP made r²SCAN+rVV10 single points on the same structures for 1099 steps of smaller fragments without spin. Its barriers differed from our DFT code's by a mean 0.004 eV (0.6% of their mean size), and by at most 0.03."], "outcome": "The top is a saddle that was converged on DFT's forces, with a negative curvature along its mode. DFT relaxations from its two sides gave the structures before and after it. Those could stop at 0.05 eV/Å, so either may be a shelf and no true minimum.", "top_above_the_reactants_eV": {"rev-vdW-DF2": 0.09, "r²SCAN+rVV10": 0.09, "optB88-vdW": 0.11, "RPBE": 0.09, "range": "0.02 eV, of values near zero (0.02 eV without RPBE)"}, "top_above_the_free_molecule_eV": {"rev-vdW-DF2": -2.89, "r²SCAN+rVV10": -3.29, "optB88-vdW": -2.76, "RPBE": -2.05, "range": "1.24 eV, 45% of their mean size (0.53 eV without RPBE)", "signs": "agree"}, "reaction_energy_eV": {"rev-vdW-DF2": 0.12, "r²SCAN+rVV10": 0.11, "optB88-vdW": 0.15, "RPBE": 0.28, "range": "0.17 eV, 103% of their mean size (0.04 eV without RPBE)", "signs": "agree"}, "rates": {"about": "By transition-state theory, at kT/h over the highest in free energy of the top and the two sides, with no tunnelling, diffusion or count of equivalent paths. Where two fragments meet, a constant is per site, and is to be multiplied by both coverages. The adsorbate's atoms vibrate harmonically on a rigid slab, with imaginary modes and those under 50 cm⁻¹ raised to that, which understates the entropy of what is loosely bound.", "°C": [200, 300, 400], "forward": {"rev-vdW-DF2_zero_point_change_to_the_top_eV": -0.06, "rev-vdW-DF2_prefactor_over_the_top_at_300_°C_per_s": "1.3e+13", "log10_rate_constant_per_s": {"rev-vdW-DF2": [11.6, 11.9, 12.1], "r²SCAN+rVV10": [11.7, 11.9, 12.1], "optB88-vdW": [11.3, 11.6, 11.9], "RPBE": [9.9, 10.4, 10.8], "range": [1.8, 1.5, 1.3], "range_without_RPBE": [0.4, 0.3, 0.2]}}, "backward": "In every method its free energy only falls, so it's at the theory's ceiling of kT/h, about 1e13 per s.", "from_the_gas": {"about": "Of an ideal gas that is trapped at every collision, and then either leaves or takes this step, on 15 sites a nm².", "collisions_per_site_and_s_at_10_Pa": [8100.0, 7400.0, 6800.0], "log10_chance_per_collision": {"rev-vdW-DF2": [0.0, 0.0, 0.0], "r²SCAN+rVV10": [0.0, 0.0, 0.0], "optB88-vdW": [0.0, 0.0, 0.0], "RPBE": [0.0, 0.0, 0.0], "range": [0.0, 0.0, 0.0], "range_without_RPBE": [0.0, 0.0, 0.0]}}}, "in_rev-vdW-DF2": {"apart": {"AlHCl2*": "Al to 3 W; Cl to 2 W; H to 1 W", "AlCl2*": "Al to 3 W; Cl to 1 W (×2)", "H*": "H to 3 W"}, "along_the_path": {"before": {"eV_against_the_top_on_the_structures_mesh": -0.09, "parting_Al1–H4_Å": 1.8, "bonded": "Al to 3 W; Cl to 2 W; H to 1 W"}, "top": {"eV_against_the_top_on_the_structures_mesh": 0.0, "parting_Al1–H4_Å": 2.23, "bonded": "Al to 3 W; Cl to 2 W; H to 1 W"}, "after": {"eV_against_the_top_on_the_structures_mesh": -0.06, "parting_Al1–H4_Å": 2.8, "bonded": "Al to 3 W; Cl to 2 W; H to 2 W"}}, "at_the_top": {"bonds_to_the_slab_Å": {"Al1–W(s)": [2.6, 2.75, 3.04], "Cl3–W(s)": [2.62, 2.63], "H4–W(s)": [1.82]}, "own_bonds_Å": {"Al1–Cl2": 2.11, "Al1–Cl3": 2.41}, "bader_charge_e": -0.37, "bader_charges_e": {"Al1": 1.56, "Cl2": -0.8, "Cl3": -0.71, "H4": -0.43}, "work_function_eV": {"clean": 5.02, "with_it": 5.27}, "d_band_centre_of_the_bonded_atoms_when_clean_eV": 0.0, "largest_move_of_a_slab_atom_Å": 0.09, "wavenumbers_cm-1": "545i 45 51 100 108 153 169 193 259 413 541 1608", "structure_Å": "Al1 0.00 0.00 2.21; Cl2 0.24 -0.49 4.25; Cl3 -0.69 2.31 2.26; H4 -2.11 -0.27 1.54; W(s) -1.20 -0.63 0.00; W(s) 0.71 2.02 0.06; W(s) 1.59 -0.55 0.04; W(s) -2.08 2.10 0.03"}}, "notes": ["No barrier was sought between the gas and its adsorbed state.", "In optB88-vdW, RPBE the top lies below the reactants or the products, so the barrier is only the rise to the higher of those."], "doubts": ["Some of these results are doubtful; see the notes after them."], "notes_on_the_results": {"doubts": ["AlCl2* has a pose 0.23 eV lower in rev-vdW-DF2 that counts as broken, though its Al–Cl distance is only 3.06 Å, so its energy depends on where a bond is taken to end."]}, "run_times": ["a search for a fragment's poses with the learned potential PET-MAD (68 atoms): 324 s on 16 vCPUs (AMD EPYC).", "a search for a step's saddles with the learned potential PET-MAD (68 atoms): 438 s on 16 vCPUs (Intel Xeon).", "rev-vdW-DF2 search for a saddle and its ends in our DFT code, with the learned potential PET-MAD choosing the steps, 2 runs (68 atoms): 1,438 to 1,894 s each on 16 vCPUs (AMD EPYC, Intel Xeon).", "rev-vdW-DF2 relaxation of a slab in our DFT code (64 atoms): 78 s on 16 vCPUs (Intel Xeon).", "rev-vdW-DF2 single point on a slab in our DFT code, with a search for lower electronic states, 3 runs (64 to 68 atoms): 122 to 322 s each on 16 vCPUs (AMD EPYC, Intel Xeon).", "r²SCAN+rVV10 single point on a slab in our DFT code, with a search for lower electronic states, 2 runs (64 to 68 atoms): 151 to 269 s each on 16 vCPUs (AMD EPYC, Intel Xeon).", "optB88-vdW single point on a slab in our DFT code, with a search for lower electronic states, 2 runs (64 to 68 atoms): 45 to 53 s each on 16 vCPUs (AMD EPYC).", "RPBE single point on a slab in our DFT code, with a search for lower electronic states, 2 runs (64 to 68 atoms): 29 to 52 s each on 16 vCPUs (AMD EPYC).", "searches for saddles and their ends with a learned potential, and not DFT (68 atoms): 18 s on one shared H100.", "rev-vdW-DF2 force constants of an adsorbate by finite differences in our DFT code (68 atoms): 832 s on 16 vCPUs (Intel Xeon)."]}